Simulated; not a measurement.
{"formula": "YMgAu4Al2", "space_group": "R-3m", "property": "Mössbauer parameters", "of": {"nucleus": "197Au"}, "method": {"name": "r²SCAN", "program": "dft", "known_error": "Those of linear gold(I) were 11 to 38% too small, and those of square-planar gold(III) up to 1.9 mm/s off, most of all where the measured one is near zero."}, "notes": ["Spin–orbit coupling is left out, which can move the gradients at and beside Au. In our tests it moved some heavy elements' by next to nothing, and Bi's in Bi₂Se₃ by over half.", "The line was fitted to shifts from −1.47 to +2.45 mm/s, so one outside that range may be further off."], "caution": "Some of these results are doubtful; see the notes after them.", "values": {"sites": {"Au1": {"isomer_shift_mm_per_s": null, "quadrupole_splitting_mm_per_s": -0.19, "Vzz_1e21_V_per_m2": -1.82, "asymmetry": 0, "Vzz_axis": "along c (towards a neighbouring Al)"}, "Au2": {"isomer_shift_mm_per_s": null, "quadrupole_splitting_mm_per_s": 1.34, "Vzz_1e21_V_per_m2": 12.6, "asymmetry": 0, "Vzz_axis": "along c (towards a neighbouring Mg)"}}}, "structure": {"cell": {"a": 4.46, "c": 25.738}, "sites": [["Y", "3a", 0, 0, 0], ["Mg", "3b", 0, 0, 0.5], ["Au", "6c", 0, 0, 0.1294], ["Au", "6c", 0, 0, 0.3946], ["Al", "6c", 0, 0, 0.2426]], "relaxed_in": "r²SCAN", "starting_structure": "a calculated one from the Alexandria database"}, "ground_state": {"method": "r²SCAN", "program": "dft", "energy_above_hull_meV_per_atom": 52, "magnetic_order": "none"}, "notes_on_the_results": {"notes": ["The parameters are for atoms at rest. Velocities are for the γ ray of 77.3 keV. The splitting has the sign of eQVzz, for the ground level's tabulated quadrupole moment Q of +547 mb (Stone, IAEA, INDC(NDS)-0833, 2021). A site's number counts its element's sites in the structure's order.", "At Au1 the isomer shift comes out as +3.26 mm/s.", "At Au1, a coarser mesh of k-points changes the quadrupole splitting by 0.01 mm/s.", "At Au2 the isomer shift comes out as +5.85 mm/s.", "By Löwdin's projections in the DFT code, Au1's d orbitals hold 9.70 electrons, and dxy + dx²−y² − (dxz + dyz)/2 − dz² is 0.00, with z along the axis of Vzz; Au2's d orbitals hold 9.63 electrons, and dxy + dx²−y² − (dxz + dyz)/2 − dz² is −0.05, with z along the axis of Vzz. These counts move charge from anions to cations, so they compare only between sites with like neighbours, and to about 0.03 electron. A positive imbalance makes Vzz more positive, but uneven p orbitals, which aren't counted, often outweigh it.", "The isomer shift is against a source in Pt, from the density at the nucleus by a straight line that is fitted to the measured shifts of 12 sites. It misses those by nearly a fifth of their range, so the shift isn't given as a value."]}, "run_times": {"this_property": ["r²SCAN single point with electric field gradients (8 atoms, 2,916 k-points): 37 s on 4 vCPUs (Intel Xeon).", "r²SCAN single point with electric field gradients on a coarser k-mesh as a check (8 atoms, 1,372 k-points): 30 s on 4 vCPUs (Intel Xeon).", "r²SCAN single point (8 atoms, 722 k-points): 19 s on 4 vCPUs (AMD EPYC).", "Together these used 5.7 vCPU-minutes."]}}